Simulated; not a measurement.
{"formula": "Y2Pd5Ag", "space_group": "Pbam", "property": "optical response and colour of a metal", "method": {"name": "r²SCAN", "program": "dft", "known_error": "In our tests on 21 metals, its reflectance near 633 nm missed the measured one by 4 percentage points in the median, but by 19 to 28 in copper, TiN and AuAl₂, and in an earlier test by 38 in VN."}, "notes": ["The spectrum is that of independent particles, without local fields or spin–orbit coupling. The free electrons' damping isn't calculated, but taken as 0.1 eV. The transitions between bands are smeared by 0.1 eV, and their lifetimes, which would smooth peaks and dips, are left out.", "A reflectance is a flat surface's at normal incidence, and the colour is that of its mirror reflection in daylight. They and ε are means over polarisations. The film is free-standing and has that mean ε, and the sunlight is AM1.5G. The sphere is far smaller than the wavelength, and a value for a range is a mean over photon energy.", "The lowest plasmon is taken as the first energy at which ε₁ rises through zero with an ε₂ under 2, or under 5 if that zero is sharp. The strongest peak of energy loss can lie far higher."], "caution": "The crystal's structure or ground state is in some doubt; see the notes after the results.", "structure": {"cell": {"a": 5.787, "b": 11.563, "c": 4.174}, "sites": [["Y", "4g", 0.2268, 0.1314, 0], ["Pd", "2b", 0, 0, 0.5], ["Pd", "4g", 0.2335, 0.3786, 0], ["Pd", "4h", 0.0213, 0.7504, 0.5], ["Ag", "2d", 0, 0.5, 0.5]], "relaxed_in": "r²SCAN", "starting_structure": "a guess, made by putting other elements into another crystal's structure, and relaxing or resizing it with learned potentials"}, "values": {"unscreened_plasma_energy_of_free_electrons_eV": 4.25, "polarisation_of_plasmon_and_onset": "none, as they are those of the mean ε", "lowest_plasmon_eV": 0.86, "interband_onset_eV": null, "width_of_clear_window_above_plasmon_eV": 0.09, "reflectance_percent": {"450 nm": 57, "550 nm": 54, "633 nm": 52, "650 nm": 52}, "permittivity_at_633_nm": {"ε1": 14, "ε2": 25}, "interband_ε2": {"0.5 eV": 0.6, "0.75 eV": 0.35, "1 eV": 1.7, "1.25 eV": 7.8, "1.5 eV": 17, "2 eV": 25, "3 eV": 20, "5 eV": 9.6}, "colour_CIELAB": {"L*": 78, "a*": 0, "b*": -3, "C*": 3}, "sunlight_absorbed_by_an_opaque_piece_percent": 48, "daylight_through_a_10_nm_film_percent": 17, "width_of_hyperbolic_range_eV": 0.0, "absorption_of_a_small_sphere_in_water_um2_per_um3": {"400 to 700 nm": 9.9, "700 to 1350 nm": 2.7}, "mean_interband_ε2_from_800_to_2500_nm": 5.1}, "ground_state": {"method": "r²SCAN", "program": "dft", "energy_above_hull_meV_per_atom": 0, "magnetic_order": "none"}, "notes_on_the_results": {"notes": ["The free electrons' plasma energy is 4.25 eV (4.3 along a, 4.3 along b and 4.2 along c). With the transitions between bands, the lowest plasmon lies at 0.86 eV, where the mean ε₁ rises through zero and ε₂, with the free electrons' part, is 3.2. With such a loss a zero counts only if its width is under a fifth of its energy, and this one's width is 0.09 eV, which depends on the assumed damping. By axis, the lowest plasmons are: 0.85 eV along a, 0.86 eV along b and 0.88 eV along c.", "Up to 8 eV, the mean ε₂ of the transitions between bands has a local peak of 26 at 2.3 eV. It is already over 1 at 0.3 eV, the lowest energy that is looked at, so no onset is given. But it falls under 1 higher up. Counting only energies below 5 eV, it stays there longest from 0.40 eV, and that stretch ends at 0.96 eV. It stays under 1 from the plasmon up to 0.96 eV, which is a clear window of 0.09 eV, less than the transitions are smeared by.", "Between 0.5 and 5 eV, a small sphere of it in water absorbs with its most prominent peak at 0.82 eV, where its cross-section for each volume is 23 μm² per μm³ and ε is −4.3 + 3.5i for the polarisation that absorbs most. By 5 eV that cross-section has risen further, to 56. The sphere's plasmon needs ε₁ near −3.5 and a small ε₂.", "From 2.59 eV to 2.83 eV, ε₁ is negative for one polarisation and positive for another. But to count as hyperbolic it has to be larger in size than ε₂ in both, and no such range is 0.05 eV wide. Within that stretch it comes nearest at 2.73 eV, where ε is 2.5 + 25i along a, −0.95 + 24i along b and −2.4 + 22i along c.", "The remaining notes are on the crystal's structure and ground state.", "Learned potentials relaxed some other structures of this formula and put them higher, and DFT didn't calculate them, so one may still be lower."]}, "run_times": {"this_property": ["r²SCAN single point with independent-particle optics (16 atoms, 216 k-points, 285 bands, k·p interpolation between the k-points): 5.7 min on 4 vCPUs (AMD EPYC)."]}}